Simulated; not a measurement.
{"formula": "Sc5O", "space_group": "C2/c", "property": "a calculation that gave no result", "of": {"calculation": "magnetocrystalline anisotropy", "settings": {"functional": "r2SCAN", "self-consistent": false}}, "method": {"name": "magnetocrystalline anisotropy, for the crystal as relaxed in r²SCAN", "program": "dft"}, "caution": "The crystal's structure or ground state is in some doubt; see the notes after the results.", "structure": {"cell": {"a": 8.593, "b": 7.701, "c": 8.46, "beta": 119.12}, "sites": [["Sc", "4e", 0, 0.0614, 0.25], ["Sc", "8f", 0.0366, 0.2875, 0.9598], ["Sc", "8f", 0.2098, 0.4331, 0.3473], ["O", "4a", 0, 0, 0]], "relaxed_in": "r²SCAN", "starting_structure": "a calculated one from the Alexandria database"}, "ground_state": {"method": "r²SCAN", "program": "dft", "energy_above_hull_meV_per_atom": 92, "magnetic_order": "ferromagnetic", "kind_of_order_is_decided_in_this_method": false}, "notes_on_the_results": {"notes": ["The anisotropy is not settled, since the spins' response to spin–orbit coupling could not be solved.", "The remaining notes are on the crystal's structure and ground state.", "The magnetic order is undecided, since a rougher run with opposed spins, which are slight within the atomic spheres, ended near or below parallel spins and wasn't followed up. DFT often gives a metal weak moments that the real one lacks, so this one's may not be real."]}, "run_times": {"this_calculation": ["r²SCAN single point with force-theorem magnetic anisotropy, stopped by an error (12 atoms, 180 k-points, spin-polarised): 56 s on 16 vCPUs (AMD EPYC)."]}}